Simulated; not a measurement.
{"material": "Fm-3m TiC(100) on Fddd TiSi₂(111)", "family": "joints between two conductors", "design": {"substrate": "TiSi2", "film": "TiC", "fit": 1}, "method": "One abrupt interface between two stoichiometric slabs in vacuum, at 0 K, with the film strained to the substrate. Indices are on the axes of each space group's standard setting. Each crystal was relaxed beforehand in r²SCAN+rVV10 in VASP. The learned potential PET-MAD ranked its faces and endings, and with D3 chose the arrangement, and but for magnetic metals and some other magnets set the film's thinning and inner displacements and each slab's far face, which DFT holds as they are. r²SCAN+rVV10 in our DFT code (PAW, 480 eV, dipole correction) relaxed up to 6 Å on each side of the interface, and the same atoms of each slab alone, for up to three pairs of endings. The values are those of the pair with the highest work of separation less the cost of its two cuts, which is the potential's less what the bare slabs gain in DFT.", "check_against_measurements": {"summary": "The works were compared with published values for 30 pairs. The 6 pairs of solid elements, whose values rest on estimated surface energies, were 0.27 J/m² off (root mean square), but the 24 of a metal on a carbide, nitride or boride, mostly measured as liquid drops and then raised by 28% (the median by which the solid metals' calculated surface energies exceed their liquids' measured surface tensions), were 1.3 J/m² too high on average, and their differences hardly beat predicting none (1.15 against 1.26 J/m²). The work functions of 41 faces, nearly all of elements, were 0.31 eV off, and 0.11 eV too low on average. Works between other compounds, and the distance, are unchecked. About a fifth of the library was added after this comparison: most of its magnets, ordered alloys and semimetals, every crystal of over 24 atoms, and those with Pr, Nd or a noble gas.", "properties": {"work of separation": {"bar": "missed, with an error in a change of 1.18 J/m², against a bar of 0.45 and 1.44 for predicting no change", "least_change_taken_as_resolved": "1.45 J/m²"}, "contact potential": {"bar": "missed, with an error in a change of 0.41 eV, against a bar of 0.30 and 0.82 for predicting no change", "least_change_taken_as_resolved": "0.45 eV"}}}, "warnings": ["Nothing tests how far the two crystals would react in time, or whether this interface could be grown. Other faces, endings or oxygen contents can give very different values."], "caution": "Some of these results are doubtful; see the notes after them.", "substrate": {"formula": "TiSi2", "space_group": "Fddd", "lattice_lengths_A": [4.777, 8.226, 8.508], "face": "(111)", "cells_in_the_ending": 1, "outer_planes_before_relaxing": "Si, Si at 0.9 Å, Ti at 1.3 Å, Ti at 2.2 Å (the cut goes through a plane of Si₂, and leaves it partly filled, with Si)", "on_the_relaxed_bare_face": "each element's outermost atom lies at a depth of 0.0 Å for Si and 1.0 Å for Ti", "bare_work_function_eV": 4.58}, "film": {"formula": "TiC", "space_group": "Fm-3m", "lattice_lengths_A": [4.326, 4.326, 4.326], "face": "(100)", "cells_in_the_ending": 1, "outer_planes_before_relaxing": "TiC, TiC at 2.2 Å", "on_the_relaxed_bare_face": "each element's outermost atom lies at a depth of 0.0 Å for C and 0.1 Å for Ti", "note": "The lattice lengths are the unstrained crystal's, and the bare levels the strained film's.", "bare_work_function_eV": 4.6}, "fit": "10 cells of TiC(100) on 4 of TiSi₂(111), with [011] along [01-1], in 90.0 Å² and 216 atoms; the film is strained by −0.1% and −3.8% in the plane and +1.1% along its normal", "values": {"work_of_separation_J_per_m2": 1.87, "shortest_distance_across_A": 1.84, "contact_potential_eV": 0.02}, "standard_errors": {}, "definitions": {"work_of_separation_J_per_m2": "The energy to part the interface into two relaxed slabs, with the film still strained.", "shortest_distance_across_A": "The shortest distance between an atom of the substrate and one of the film.", "contact_potential_eV": "The film's work function less the substrate's, on the bare faces that join."}, "search": ["the learned potential PET-MAD, with D3's dispersion, relaxed 32 placings, and has a work of separation of 2.59 J/m² for this one", "TiSi₂ ends, before relaxing and in one cell of its face, in Si, Si at 0.9 Å, Ti at 1.3 Å, Ti at 2.2 Å (the cut goes through a plane of Si₂, and leaves it partly filled, with Si)", "TiC ends, before relaxing and in one cell of its face, in TiC, TiC at 2.2 Å"], "other_endings": [], "bonding": "shortest distance across 1.84 Å (C–Si, the film's atom first); contacts within 1.17 times their covalent radii and 0.7 Å of both atoms' shortest: C–Si 8.9 per nm² at 1.84–2.06 Å, Ti–Si 2.2 per nm² at 2.55–2.76 Å, C–Ti 2.2 per nm² at 2.56–2.68 Å, Ti–Ti 5.6 per nm² at 2.93–3.32 Å", "structure": {"cell_A": [[-3.557, 4.729, 0.0], [-11.912, -9.458, 0.0], [0.0, 0.0, 40.32]], "symbols": "Si Si Ti Ti Si Si Si Si Ti Ti Si Si Si Si Ti Ti Si Si Si Si Ti Ti Si Si Si Si Ti Ti Si Si Si Si Ti Ti Si Si Si Si Ti Ti Si Si Si Si Ti Ti Si Si Si Si Ti Ti Si Si Si Si Ti Ti Si Si Si Si Ti Ti Si Si Si Si Ti Ti Si Si Si Si Ti Ti Si Si Si Si Ti Ti Si Si Si Si Ti Ti Si Si Si Si Ti Ti Si Si Ti C Ti C Ti C Ti C Ti C Ti C Ti C Ti C Ti C Ti C Ti C Ti C Ti C Ti C Ti C Ti C Ti C Ti C Ti C Ti C Ti C Ti C Ti C Ti C Ti C Ti C Ti C Ti C Ti C Ti C Ti C Ti C Ti C Ti C Ti C Ti C Ti C Ti C Ti C Ti C Ti C Ti C Ti C Ti C Ti C Ti C Ti C Ti C Ti C Ti C Ti C Ti C Ti C Ti C Ti C Ti C Ti C Ti C Ti C Ti C", "substrate_atoms": 96, "positions_from_the_learned_potential_A": [[-8.32, -5.49, 6.88], [-5.82, -2.7, 7.46], [-9.45, -0.42, 7.81], [-8.28, -3.19, 8.61], [-7.03, -0.97, 9.22], [-5.87, -3.79, 9.95], [-9.49, -1.56, 10.22], [-8.34, -4.31, 11.19], [-7.08, -2.15, 11.5], [-9.47, -0.22, 12.41], [-9.45, -2.74, 12.73], [-7.07, -0.83, 13.66], [-7.13, -3.33, 13.94], [-9.51, -1.41, 14.87], [-9.49, -3.94, 15.2], [-7.13, -2.0, 16.13], [-7.08, -4.52, 16.47], [-9.43, -2.62, 17.41], [-8.31, -0.35, 17.69], [-7.17, -3.11, 18.65], [-5.84, -0.91, 18.96], [-9.84, -3.41, 20.07], [-8.09, -1.44, 20.35], [-8.33, -5.23, 20.86], [-7.12, -0.76, 6.88], [-4.62, 2.03, 7.46], [-4.69, -0.42, 7.81], [-7.08, 1.54, 8.61], [-2.27, -0.97, 9.22], [-4.67, 0.94, 9.95], [-4.74, -1.56, 10.22], [-7.14, 0.41, 11.19], [-5.88, 2.58, 11.5], [-4.71, -0.22, 12.41], [-4.69, -2.74, 12.73], [-2.32, -0.83, 13.66], [-5.94, 1.4, 13.94], [-4.76, -1.41, 14.87], [-8.29, 0.79, 15.2], [-5.93, 2.71, 16.07], [-5.88, 0.17, 16.38], [-4.77, -2.6, 17.38], [-3.58, -0.43, 17.59], [-6.05, 1.54, 18.32], [-4.76, 3.66, 18.95], [-4.88, -3.67, 19.93], [-3.57, -1.45, 20.58], [-5.87, 1.15, 20.63], [-2.36, -0.76, 6.88], [-11.78, -7.42, 7.46], [-3.5, 4.31, 7.81], [-2.32, 1.54, 8.61], [-12.99, -5.7, 9.22], [-11.82, -8.52, 9.95], [-3.54, 3.17, 10.22], [-2.38, 0.41, 11.19], [-13.04, -6.88, 11.5], [-3.52, 4.51, 12.41], [-3.49, 1.99, 12.73], [-13.03, -5.56, 13.66], [-1.18, 1.4, 13.94], [-3.56, 3.32, 14.87], [-3.54, 0.79, 15.2], [-13.06, -6.75, 16.08], [-1.14, 0.17, 16.37], [-3.53, 2.1, 17.33], [-14.33, -5.18, 17.56], [-1.27, 1.45, 18.39], [-11.99, -5.79, 18.78], [-3.58, 0.93, 19.62], [-2.69, 3.12, 20.61], [-1.23, 0.76, 20.76], [-13.07, -5.49, 6.88], [-10.58, -2.7, 7.46], [-10.65, -5.15, 7.81], [-13.03, -3.19, 8.61], [-8.23, -5.7, 9.22], [-10.62, -3.79, 9.95], [-10.69, -6.29, 10.22], [-13.1, -4.31, 11.19], [-11.84, -2.15, 11.5], [-10.67, -4.95, 12.41], [-10.65, -7.47, 12.73], [-8.27, -5.56, 13.66], [-11.89, -3.33, 13.94], [-10.71, -6.14, 14.87], [-14.25, -3.94, 15.2], [-11.87, -1.98, 16.13], [-11.81, -4.52, 16.44], [-10.62, -7.34, 17.35], [-9.58, -5.07, 17.76], [-11.99, -3.18, 18.51], [-10.59, -0.93, 18.85], [-10.85, -8.61, 19.59], [-10.46, -6.45, 20.74], [-12.29, -4.48, 20.83], [-10.61, -7.01, 33.33], [-14.47, -4.41, 33.44], [-14.47, -4.41, 31.22], [-10.61, -7.01, 31.24], [-10.61, -7.01, 29.05], [-14.47, -4.41, 29.07], [-14.48, -4.41, 26.9], [-10.61, -7.01, 26.89], [-10.61, -7.0, 24.75], [-14.48, -4.39, 24.7], [-14.48, -4.36, 22.61], [-10.61, -6.95, 22.55], [-8.23, -5.12, 33.33], [-12.09, -2.52, 33.44], [-12.09, -2.51, 31.22], [-8.23, -5.12, 31.24], [-8.23, -5.12, 29.05], [-12.09, -2.52, 29.07], [-12.08, -2.51, 26.9], [-8.22, -5.11, 26.9], [-8.2, -5.12, 24.75], [-12.08, -2.51, 24.72], [-12.06, -2.51, 22.66], [-8.2, -5.15, 22.67], [-5.85, -3.23, 33.33], [-9.71, -0.62, 33.44], [-9.71, -0.62, 31.22], [-5.85, -3.23, 31.24], [-5.85, -3.22, 29.05], [-9.71, -0.62, 29.07], [-9.7, -0.62, 26.88], [-5.84, -3.23, 26.86], [-5.84, -3.24, 24.7], [-9.68, -0.63, 24.66], [-9.69, -0.66, 22.52], [-5.83, -3.28, 22.32], [-3.47, -1.33, 33.33], [-7.32, 1.27, 33.44], [-7.32, 1.27, 31.22], [-3.47, -1.33, 31.24], [-3.47, -1.33, 29.05], [-7.32, 1.27, 29.07], [-7.32, 1.27, 26.88], [-3.47, -1.33, 26.86], [-3.48, -1.33, 24.68], [-7.33, 1.26, 24.68], [-7.37, 1.27, 22.65], [-3.48, -1.32, 22.49], [-1.08, 0.56, 33.33], [-4.94, 3.16, 33.44], [-4.94, 3.16, 31.22], [-1.08, 0.56, 31.24], [-1.08, 0.56, 29.05], [-4.94, 3.16, 29.07], [-4.95, 3.16, 26.88], [-1.09, 0.56, 26.88], [-1.1, 0.56, 24.72], [-4.96, 3.15, 24.65], [-4.95, 3.16, 22.56], [-1.11, 0.58, 22.59], [-12.39, -4.64, 33.33], [-12.69, -6.77, 33.44], [-12.69, -6.77, 31.22], [-12.39, -4.64, 31.24], [-12.39, -4.64, 29.05], [-12.69, -6.77, 29.07], [-12.7, -6.77, 26.9], [-12.4, -4.64, 26.9], [-12.4, -4.63, 24.77], [-12.7, -6.76, 24.71], [-12.67, -6.73, 22.67], [-12.39, -4.63, 22.66], [-10.01, -2.75, 33.33], [-10.31, -4.88, 33.44], [-10.31, -4.88, 31.22], [-10.01, -2.75, 31.24], [-10.01, -2.75, 29.05], [-10.31, -4.88, 29.07], [-10.31, -4.88, 26.91], [-10.0, -2.75, 26.88], [-9.98, -2.75, 24.73], [-10.3, -4.87, 24.76], [-10.28, -4.84, 22.73], [-10.0, -2.79, 22.44], [-7.63, -0.86, 33.33], [-7.93, -2.99, 33.44], [-7.93, -2.99, 31.22], [-7.63, -0.86, 31.24], [-7.63, -0.86, 29.05], [-7.93, -2.99, 29.07], [-7.92, -2.99, 26.88], [-7.62, -0.86, 26.85], [-7.63, -0.88, 24.69], [-7.91, -2.99, 24.67], [-7.92, -3.03, 22.57], [-7.65, -0.92, 22.3], [-5.24, 1.03, 33.33], [-5.55, -1.1, 33.44], [-5.55, -1.1, 31.22], [-5.25, 1.03, 31.24], [-5.25, 1.03, 29.05], [-5.55, -1.1, 29.07], [-5.55, -1.1, 26.87], [-5.25, 1.03, 26.86], [-5.26, 1.03, 24.69], [-5.56, -1.11, 24.61], [-5.59, -1.14, 22.48], [-5.28, 1.04, 22.42], [-2.86, 2.92, 33.33], [-3.16, 0.79, 33.44], [-3.16, 0.8, 31.22], [-2.86, 2.92, 31.24], [-2.86, 2.92, 29.05], [-3.16, 0.79, 29.07], [-3.17, 0.79, 26.88], [-2.87, 2.92, 26.87], [-2.88, 2.94, 24.71], [-3.18, 0.8, 24.66], [-3.18, 0.81, 22.61], [-2.85, 2.98, 22.5]], "relaxed_positions_A": [[-8.32, -5.49, 6.88], [-5.82, -2.7, 7.46], [-9.45, -0.42, 7.81], [-8.28, -3.19, 8.61], [-7.03, -0.97, 9.22], [-5.87, -3.79, 9.95], [-9.49, -1.56, 10.22], [-8.34, -4.31, 11.19], [-7.08, -2.15, 11.5], [-9.47, -0.22, 12.41], [-9.45, -2.74, 12.73], [-7.07, -0.83, 13.66], [-7.13, -3.33, 13.94], [-9.51, -1.41, 14.87], [-9.49, -3.94, 15.2], [-7.14, -2.01, 16.16], [-7.1, -4.53, 16.49], [-9.48, -2.64, 17.4], [-8.32, -0.35, 17.72], [-7.11, -3.15, 18.74], [-5.86, -0.92, 19.02], [-9.83, -3.47, 20.11], [-8.15, -1.5, 20.34], [-8.26, -5.25, 20.94], [-7.12, -0.76, 6.88], [-4.62, 2.03, 7.46], [-4.69, -0.42, 7.81], [-7.08, 1.54, 8.61], [-2.27, -0.97, 9.22], [-4.67, 0.94, 9.95], [-4.74, -1.56, 10.22], [-7.14, 0.41, 11.19], [-5.88, 2.58, 11.5], [-4.71, -0.22, 12.41], [-4.69, -2.74, 12.73], [-2.32, -0.83, 13.66], [-5.94, 1.4, 13.94], [-4.76, -1.41, 14.87], [-8.29, 0.79, 15.2], [-5.95, 2.7, 16.09], [-5.89, 0.17, 16.4], [-4.78, -2.59, 17.41], [-3.58, -0.43, 17.62], [-6.05, 1.54, 18.37], [-4.79, 3.65, 19.05], [-4.79, -3.72, 20.02], [-3.55, -1.45, 20.62], [-5.76, 1.21, 20.7], [-2.36, -0.76, 6.88], [-11.78, -7.42, 7.46], [-3.5, 4.31, 7.81], [-2.32, 1.54, 8.61], [-12.99, -5.7, 9.22], [-11.82, -8.52, 9.95], [-3.54, 3.17, 10.22], [-2.38, 0.41, 11.19], [-13.04, -6.88, 11.5], [-3.52, 4.51, 12.41], [-3.49, 1.99, 12.73], [-13.03, -5.56, 13.66], [-1.18, 1.4, 13.94], [-3.56, 3.32, 14.87], [-3.54, 0.79, 15.2], [-13.08, -6.76, 16.08], [-1.15, 0.16, 16.37], [-3.54, 2.13, 17.36], [-14.31, -5.19, 17.57], [-1.25, 1.43, 18.38], [-12.03, -5.82, 18.92], [-3.52, 0.94, 19.66], [-2.65, 3.14, 20.68], [-1.17, 0.92, 20.82], [-13.07, -5.49, 6.88], [-10.58, -2.7, 7.46], [-10.65, -5.15, 7.81], [-13.03, -3.19, 8.61], [-8.23, -5.7, 9.22], [-10.62, -3.79, 9.95], [-10.69, -6.29, 10.22], [-13.1, -4.31, 11.19], [-11.84, -2.15, 11.5], [-10.67, -4.95, 12.41], [-10.65, -7.47, 12.73], [-8.27, -5.56, 13.66], [-11.89, -3.33, 13.94], [-10.71, -6.14, 14.87], [-14.25, -3.94, 15.2], [-11.89, -1.99, 16.13], [-11.83, -4.54, 16.48], [-10.66, -7.32, 17.38], [-9.56, -5.09, 17.83], [-12.03, -3.16, 18.55], [-10.56, -0.96, 18.91], [-10.84, -8.63, 19.6], [-10.35, -6.55, 20.86], [-12.27, -4.31, 20.92], [-10.55, -6.93, 33.47], [-14.41, -4.33, 33.57], [-14.41, -4.33, 31.35], [-10.56, -6.93, 31.37], [-10.56, -6.93, 29.19], [-14.41, -4.33, 29.2], [-14.42, -4.33, 27.03], [-10.56, -6.92, 27.03], [-10.55, -6.92, 24.9], [-14.42, -4.31, 24.83], [-14.42, -4.29, 22.72], [-10.56, -6.87, 22.71], [-8.17, -5.04, 33.47], [-12.03, -2.44, 33.57], [-12.03, -2.43, 31.35], [-8.17, -5.04, 31.37], [-8.17, -5.04, 29.19], [-12.03, -2.44, 29.2], [-12.02, -2.43, 27.04], [-8.16, -5.03, 27.03], [-8.14, -5.04, 24.88], [-12.01, -2.43, 24.86], [-11.99, -2.44, 22.8], [-8.12, -5.06, 22.76], [-5.79, -3.15, 33.47], [-9.65, -0.55, 33.57], [-9.65, -0.54, 31.35], [-5.79, -3.15, 31.37], [-5.79, -3.15, 29.19], [-9.65, -0.55, 29.2], [-9.65, -0.54, 27.03], [-5.79, -3.15, 26.99], [-5.79, -3.16, 24.86], [-9.62, -0.55, 24.79], [-9.63, -0.58, 22.64], [-5.77, -3.2, 22.46], [-3.41, -1.25, 33.47], [-7.27, 1.35, 33.57], [-7.27, 1.35, 31.35], [-3.41, -1.26, 31.37], [-3.41, -1.25, 29.19], [-7.27, 1.35, 29.2], [-7.26, 1.35, 27.02], [-3.41, -1.26, 26.99], [-3.43, -1.26, 24.84], [-7.27, 1.33, 24.81], [-7.3, 1.35, 22.74], [-3.42, -1.25, 22.57], [-1.03, 0.64, 33.47], [-4.88, 3.24, 33.57], [-4.88, 3.24, 31.35], [-1.03, 0.64, 31.37], [-1.03, 0.64, 29.19], [-4.88, 3.24, 29.2], [-4.89, 3.24, 27.02], [-1.04, 0.64, 27.01], [-1.04, 0.65, 24.86], [-4.9, 3.24, 24.78], [-4.9, 3.23, 22.72], [-1.05, 0.66, 22.67], [-12.33, -4.57, 33.47], [-12.64, -6.69, 33.57], [-12.64, -6.69, 31.35], [-12.33, -4.57, 31.37], [-12.33, -4.56, 29.19], [-12.63, -6.69, 29.2], [-12.64, -6.69, 27.03], [-12.34, -4.56, 27.03], [-12.33, -4.54, 24.9], [-12.64, -6.68, 24.84], [-12.61, -6.64, 22.8], [-12.33, -4.55, 22.76], [-9.95, -2.67, 33.47], [-10.25, -4.8, 33.57], [-10.25, -4.8, 31.35], [-9.95, -2.67, 31.37], [-9.95, -2.67, 29.19], [-10.25, -4.8, 29.2], [-10.25, -4.8, 27.04], [-9.94, -2.67, 27.01], [-9.92, -2.67, 24.89], [-10.24, -4.79, 24.88], [-10.23, -4.77, 22.83], [-9.93, -2.73, 22.55], [-7.57, -0.78, 33.47], [-7.87, -2.91, 33.57], [-7.87, -2.91, 31.35], [-7.57, -0.78, 31.37], [-7.57, -0.78, 29.19], [-7.87, -2.91, 29.2], [-7.86, -2.91, 27.03], [-7.56, -0.78, 26.99], [-7.57, -0.79, 24.9], [-7.86, -2.9, 24.78], [-7.87, -2.95, 22.67], [-7.58, -0.82, 22.21], [-5.19, 1.11, 33.47], [-5.49, -1.02, 33.57], [-5.49, -1.02, 31.35], [-5.19, 1.11, 31.37], [-5.19, 1.11, 29.19], [-5.49, -1.02, 29.2], [-5.48, -1.02, 27.03], [-5.19, 1.11, 26.99], [-5.21, 1.1, 24.85], [-5.51, -1.03, 24.74], [-5.51, -1.07, 22.64], [-5.21, 1.11, 22.54], [-2.8, 3.0, 33.47], [-3.11, 0.87, 33.57], [-3.11, 0.88, 31.35], [-2.8, 3.0, 31.37], [-2.8, 3.0, 29.19], [-3.11, 0.87, 29.2], [-3.11, 0.87, 27.02], [-2.81, 3.0, 27.0], [-2.82, 3.02, 24.86], [-3.12, 0.88, 24.8], [-3.11, 0.89, 22.73], [-2.8, 3.05, 22.6]], "largest_force_eV_per_A": 0.051}, "notes_on_the_results": {"warnings": ["The joined cell has rearranged, moving an atom of Si in TiSi₂ by 1.4 Å, and another search could end elsewhere."]}, "run_times": ["structure search with the learned potential PET-MAD and D3 (216 atoms): 581 s on 16 vCPUs (AMD EPYC).", "r²SCAN+rVV10 relaxation of a slab in our DFT code, 3 runs (96 to 216 atoms): 149 to 1,421 s each on 16 vCPUs (AMD EPYC, Intel Xeon).", "r²SCAN+rVV10 single point of a slab in our DFT code, 3 runs (96 to 216 atoms): 59 to 463 s each on 16 vCPUs (AMD EPYC, Intel Xeon)."]}